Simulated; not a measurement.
{"material": "amorphous Ba₀.₈Zr₀.₂O₁.₂ on InGaAs₂", "family": "amorphous insulators on silicon, germanium and other cubic channels", "design": {"channel": "InGaAs2", "host": "Ba", "guest": "Zr", "share": 0.2, "nitrogen": 0}, "what": "band alignment of amorphous Ba₀.₈Zr₀.₂O₁.₂ and InGaAs₂(001), as the mean of 10 stacks", "method": "A stack is periodic, with two abrupt interfaces on InGaAs₂(001), and has no native oxide, interlayer or hydrogen. No fixed charge is added. Both of the channel's faces end in Ga and In. The insulator has just enough extra anions to take the electrons of the faces' cut bonds. The channel is an unstrained, ordered cell of eight atoms, and not a random alloy. The insulator was melted and quenched between the faces by the learned potential PET-MAD, with every mass set to 25 u, under restraints that keep the channel whole, its back bonds free of anions, the anions apart and the film unpolarised. Then r²SCAN relaxed it for up to about eight steps at one k-point, with the channel's inner planes held, and lined up the two sides by the potentials at their atoms. The insulator's edges are medians over 6 cells of the glass alone, which PET-MAD quenched and r²SCAN relaxed. They are from PBE0 with 1/ε∞ of exact exchange, in one snapshot of PET-MAD's zero-point and 300 K vibrations. The channel's edges are HSE06's at r²SCAN's lattice, with the valence edge raised as spin–orbit coupling raises r²SCAN's. The code is our DFT code, but for the channel's lattice and spin–orbit shift and the glass's ε∞, which are VASP's. VASP is version 6.6.1, in our patched build r9 for the channel, and our patched build r10 for the permittivity. Stacks and cells of the glass are tested by their structures, with limits of our own, and those that fail are left out of the means. A stack fails if no chain of bonds leads through its insulator, if it holds a molecule of N₂, or if it partly crystallised. A cell of the glass fails for either of the last two reasons, and also counts as partly crystallised if neighbouring cations' bond-order vectors q₆ overlap by over 0.5 on average. One with a bond between two anions is also run in r²SCAN on 2×2×2 k-points, and fails unless it has a gap of at least 0.5 eV there. Any that fail several tests are counted under only one. The method's own check against measurements was made without these tests. In 2 of the 6 cells of the glass that count, the relaxation stopped with a force of over 0.1 eV/Å left. The largest is 0.20 eV/Å. PET-MAD gives forces in two ways, as the gradient of its energy and by a quicker direct prediction, which needn't agree with it. The glass alone was quenched with the gradient. The stacks, and the glasses in the method's own check against measurements, were quenched with the direct forces. On average, the middles of the stacks' films are 87% as dense as the glass. The optical permittivity is from r²SCAN in VASP.", "check_against_measurements": {"summary": "This method failed its check, against internal photoemission from one group on 12 channels and photoemission from seven groups on silicon. Between channels, a change in the insulator's conduction edge over the channel's valence edge was 0.68 eV off (root mean square), where 0.5 was allowed and predicting no change gives 0.70. A change of insulator was 0.69 eV off for electrons, against 0.64, and 0.87 for holes, against 0.92. Without silica, both were about twice as far off as predicting no change. Against internal photoemission, the conduction edges of insulators other than silica lay 0.5 eV too low on silicon, on average, and 0.5 eV too high on germanium. Barriers for holes were 0.7 eV too high on average, and Al₂O₃'s and HfO₂'s on silicon 0.9 to 2.3 eV too high. Nine of the alloy channels weren't compared, SiGe among them. The channel's gap, which the barrier for electrons subtracts, is unchecked, as are the density, the permittivity and the bonds.", "properties": {}}, "caveats": ["The potential feels no long-range field, and it sets where the ions near the interface end up, and so the interface's dipole. Melting eight pairs again in r²SCAN moved their mean barriers by up to 0.7 eV, and the standard errors leave that out.", "A stack has a gap if r²SCAN gives it over 0.3 eV at its one k-point. The others are averaged in, and the mean is unsound if they are the majority.", "By our own rule, a cell is partly crystallised if its cations' strongest Bragg peak is over half a perfect crystal's. Glassy ones have 0.15 to 0.4 of it, and some lie between.", "The hybrid's gaps of these glasses can miss those of real films by about 2 eV either way. Silica's is 9.9 eV against a measured 8.9 (Afanas'ev and Stesmans, 2000)."], "percent_of_stacks_with_a_gap": 100.0, "channel_gap_ev": 0.52, "values": {"electron_barrier_ev": 2.228, "hole_barrier_ev": 1.767, "insulator_gap_ev": 4.515, "density_g_cm3": 5.089, "optical_permittivity": 3.545}, "standard_errors_of_sampling": {"electron_barrier_ev": 0.11, "hole_barrier_ev": 0.092, "insulator_gap_ev": 0.097, "density_g_cm3": 0.033, "optical_permittivity": 0.02}, "standard_deviation_between_stacks_ev": 0.205, "with_the_glass_edges_from": {"r2scan": {"electron_barrier_ev": 1.584, "hole_barrier_ev": 0.654}, "hse06": {"electron_barrier_ev": 1.806, "hole_barrier_ev": 1.329}, "dielectric_dependent_pbe0_at_rest": {"electron_barrier_ev": 2.22, "hole_barrier_ev": 1.902}}, "tests_of_the_structures": {"stacks": {"calculated": 10, "passed": 10}, "cells_of_the_glass": {"calculated": 6, "passed": 6}}, "definitions": "The barrier for holes is the channel's valence edge less the insulator's, and that for electrons is the insulator's conduction edge less the channel's. By our own rule, the glass's valence edge passes over one filled level for every 20 anions, which in oxides usually puts it 0.2 to 0.7 eV under the highest, and with nitrogen can put it further. Its conduction edge passes over up to as many empty levels that are spread over fewer than ten atoms.", "run_times": ["r²SCAN and HSE06 on the channel's crystal in our DFT code (8 atoms): 279 s on 16 vCPUs (AMD EPYC).", "melt and quench of the insulator on the channel with PET-MAD, 10 runs (221 atoms): 909 to 2,658 s each on 16 vCPUs (AMD EPYC).", "r²SCAN relaxation of the stack in our DFT code, 10 runs (221 atoms): 402 to 1,176 s each on 16 vCPUs (Intel Xeon).", "melt, quench and vibrations of the glass with PET-MAD, on its energy's gradient, 6 runs (88 atoms): 2,381 to 2,729 s each on 4 vCPUs (AMD EPYC).", "r²SCAN relaxation of the glass in our DFT code, 6 runs (88 atoms): 186 to 476 s each on 16 vCPUs (AMD EPYC, Intel Xeon).", "levels of the glass in our DFT code, once with HSE06 and twice with dielectric-dependent PBE0, 6 runs (88 atoms): 244 to 349 s each on 16 vCPUs (AMD EPYC)."]}